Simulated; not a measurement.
{"formula": "Lu2O3", "space_group": "C2/m", "property": "Bader charges", "method": {"name": "r²SCAN, with Bader's analysis of the density", "program": "our DFT code", "known_error": "In our tests on over 100 crystals, our DFT code's and VASP's mean charges of an element differed by 0.01 e in the median, and by about 0.3 e at most, in perchlorates, where our DFT code's match a calculation with all the electrons."}, "notes": ["Sites are numbered by element in the order of the structure's list, and are given only where an element's atoms differ by 0.05 e or more.", "A Bader charge is not an oxidation state: in a salt it's usually smaller, and in an alloy it also counts how the atoms share the space.", "Our own script averages the atoms' charges, and gives any maximum of the density on a bond between two like atoms of a non-metal or metalloid to those atoms.", "The remaining notes are on the crystal's structure and ground state.", "The gap in r²SCAN is typically 20 to 30% too narrow, by our tests."], "caution": "The crystal's structure or ground state is in some doubt; see the notes after the results.", "values": {"mean_charges_e": {"Lu": 2.17, "O": -1.45}, "charges_of_unlike_sites_e": {"O1": -1.49, "O2": -1.44, "O3": -1.44, "O4": -1.43, "O5": -1.46}, "mean_basin_volumes_Å3": {"Lu": 11.8, "O": 13.5}}, "structure": {"cell": {"a": 13.755, "b": 3.387, "c": 8.413, "beta": 100.39}, "sites": [["Lu", "4i", 0.1352, 0, 0.4867], ["Lu", "4i", 0.1914, 0, 0.1374], ["Lu", "4i", 0.4678, 0, 0.1853], ["O", "2a", 0, 0, 0], ["O", "4i", 0.0305, 0, 0.657], ["O", "4i", 0.292, 0, 0.3779], ["O", "4i", 0.3257, 0, 0.0323], ["O", "4i", 0.3727, 0, 0.7194]], "relaxed_in": "r²SCAN", "starting_structure": "a calculated one from the Materials Project"}, "ground_state": {"method": "r²SCAN", "program": "our DFT code", "energy_above_hull_meV_per_atom": 43, "magnetic_order": "none"}, "notes_on_the_results": {"notes": ["The remaining notes are on the crystal's structure and ground state.", "The crystal lies 43 meV per atom above another structure of this formula, a measured one (COD 1537844) in space group Ia-3."]}, "run_times": {"this_property": ["Our DFT code, r²SCAN single point with Bader charges (15 atoms, 240 k-points): 14 s on 16 vCPUs (AMD EPYC)."]}}